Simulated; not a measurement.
{"material": "P6₃mc MoN(10-10) on I4₁/amd YSi₂(001)", "family": "joints between two conductors", "design": {"substrate": "YSi2", "film": "MoN", "fit": 1}, "method": "One abrupt interface between two stoichiometric slabs in vacuum, at 0 K, with the film strained to the substrate. Indices are on the axes of each space group's standard setting. Each crystal was relaxed beforehand in r²SCAN+rVV10 in VASP. The learned potential PET-MAD ranked its faces and endings, and with D3 chose the arrangement, and but for magnetic metals and some other magnets set the film's thinning and inner displacements and each slab's far face, which DFT holds as they are. r²SCAN+rVV10 in our DFT code (PAW, 480 eV, dipole correction) relaxed up to 6 Å on each side of the interface, and the same atoms of each slab alone, for up to three pairs of endings. The values are those of the pair with the highest work of separation less the cost of its two cuts, which is the potential's less what the bare slabs gain in DFT. That pair's bare film is then compared, by its shape, with a table, made once beforehand, of the substrates that this library's calculations relaxed for the same cut of its face. Here the most like of them lies clearly above the lowest in a cell that tiles this one, of those with no more paired anions. So the film is also started from that lowest slab, strained to fit, and relaxed and run in the same way as the search's. It ends 0.25 J/m² lower, so the work of separation, the film's bare levels and the contact potential are that film's.", "check_against_measurements": {"summary": "The works were compared with published values for 30 pairs. The 6 pairs of solid elements, whose values rest on estimated surface energies, were 0.27 J/m² off (root mean square), but the 24 of a metal on a carbide, nitride or boride, mostly measured as liquid drops and then raised by 28% (the median by which the solid metals' calculated surface energies exceed their liquids' measured surface tensions), were 1.3 J/m² too high on average, and their differences hardly beat predicting none (1.15 against 1.26 J/m²). The work functions of 41 faces, nearly all of elements, were 0.31 eV off, and 0.11 eV too low on average. Works between other compounds, and the distance, are unchecked. About a fifth of the library was added after this comparison: most of its magnets, ordered alloys and semimetals, every crystal of over 24 atoms, and those with Pr, Nd or a noble gas.", "properties": {"work of separation": {"bar": "missed, with an error in a change of 1.18 J/m², against a bar of 0.45 and 1.44 for predicting no change", "least_change_taken_as_resolved": "1.45 J/m²"}, "contact potential": {"bar": "missed, with an error in a change of 0.41 eV, against a bar of 0.30 and 0.82 for predicting no change", "least_change_taken_as_resolved": "0.45 eV"}}}, "warnings": ["Nothing tests how far the two crystals would react in time, or whether this interface could be grown. Other faces, endings or oxygen contents can give very different values."], "caution": "Some of these results are doubtful; see the notes after them.", "substrate": {"formula": "YSi2", "space_group": "I4_1/amd", "lattice_lengths_A": [3.953, 3.953, 14.593], "face": "(001)", "cells_in_the_ending": 1, "outer_planes_before_relaxing": "Si, Y at 1.2 Å, Si at 2.4 Å", "on_the_relaxed_bare_face": "each element's outermost atom lies at a depth of 0.0 Å for Si and 1.1 Å for Y", "bare_work_function_eV": 4.53}, "film": {"formula": "MoN", "space_group": "P6_3mc", "lattice_lengths_A": [5.733, 5.733, 5.637], "face": "(10-10)", "cells_in_the_ending": 1, "outer_planes_before_relaxing": "N₂, Mo₄ at 0.8 Å, N₂ at 1.7 Å, N₂ at 2.5 Å", "on_the_relaxed_bare_face": "each element's outermost atom lies at a depth of 0.0 Å for N and 0.8 Å for Mo", "note": "The lattice lengths are the unstrained crystal's, and the bare levels the strained film's.", "bare_work_function_eV": 4.87}, "fit": "1 cell of MoN(10-10) on 2 of YSi₂(001), with [1-210] along [1-10], in 31.2 Å² and 72 atoms; the film is strained by −0.8% and −2.5% in the plane and +2.3% along its normal", "values": {"work_of_separation_J_per_m2": 2.57, "shortest_distance_across_A": 1.74, "contact_potential_eV": 0.34}, "standard_errors": {"contact_potential_eV": 0.02}, "definitions": {"work_of_separation_J_per_m2": "The energy to part the interface into two relaxed slabs, with the film still strained.", "shortest_distance_across_A": "The shortest distance between an atom of the substrate and one of the film.", "contact_potential_eV": "The film's work function less the substrate's, on the bare faces that join.", "standard_errors": "Rough allowances for tied endings or joined cells, a field in a slab, charge in r²SCAN's bands or a semimetal's gap on the k-mesh. They aren't statistical, and leave out the method's own error."}, "search": ["the learned potential PET-MAD, with D3's dispersion, relaxed 32 placings of 2 pairs of endings, and has a work of separation of 2.98 J/m² for this one, against its own bare slabs", "YSi₂ ends, before relaxing and in one cell of its face, in Si, Y at 1.2 Å, Si at 2.4 Å", "MoN ends, before relaxing and in one cell of its face, in N₂, Mo₄ at 0.8 Å, N₂ at 1.7 Å, N₂ at 2.5 Å"], "other_endings": ["with MoN ending in another arrangement of the same planes, the search's own cells rank 0.01 J/m² behind in the same DFT, and that pair was taken no further", "another pair of endings ties with the first, in this ranking or in the potential's alone, so its values could have come first"], "bonding": "shortest distance across 1.74 Å (N–Si, the film's atom first); contacts within 1.17 times their covalent radii and 0.7 Å of both atoms' shortest: N–Si 3.2 per nm² at 1.74 Å, N–Y 3.2 per nm² at 2.34 Å, Mo–Si 12.8 per nm² at 2.55–2.70 Å", "structure": {"cell_A": [[3.953, 3.953, 0.0], [-3.953, 3.953, 0.0], [0.0, 0.0, 43.2]], "symbols": "Si Y Si Si Y Si Si Y Si Si Y Si Si Y Si Si Y Si Si Y Si Si Y Si N N Mo Mo Mo Mo N N N N Mo Mo Mo Mo N N N N Mo Mo Mo Mo N N N N Mo Mo Mo Mo N N N N Mo Mo Mo Mo N N N N Mo Mo Mo Mo N N", "substrate_atoms": 24, "positions_from_the_learned_potential_A": [[-1.97, 3.95, 7.52], [0.0, 1.97, 8.62], [-1.97, 3.95, 9.81], [-1.97, 5.93, 11.06], [-0.0, 7.9, 12.25], [1.98, 1.98, 13.37], [0.0, 1.98, 14.62], [-1.98, 3.96, 15.76], [-0.04, 2.07, 16.99], [3.91, 3.95, 18.02], [-1.96, 5.93, 19.36], [-0.27, 0.31, 20.22], [1.98, 3.95, 7.52], [0.0, 5.93, 8.62], [1.98, 3.95, 9.81], [-1.97, 1.97, 11.06], [-0.0, 3.95, 12.25], [-1.98, 1.98, 13.37], [0.0, 5.93, 14.62], [1.98, 3.94, 15.76], [0.04, 5.85, 16.97], [-0.02, 3.96, 18.36], [-2.15, 2.19, 19.59], [0.2, 3.8, 20.68], [-0.63, 2.65, 35.65], [1.28, 4.7, 35.68], [1.29, 2.82, 34.92], [3.16, 4.7, 34.91], [-2.58, 2.69, 34.88], [-0.66, 4.61, 34.88], [-2.68, 4.71, 34.31], [-0.65, 6.64, 34.29], [0.34, 3.66, 33.33], [-1.63, 1.68, 33.32], [-1.67, 3.71, 32.6], [0.31, 5.67, 32.59], [2.32, 3.65, 32.46], [0.34, 1.7, 32.44], [-1.6, 5.61, 31.63], [-3.58, 3.63, 31.64], [1.27, 4.7, 30.86], [-0.75, 2.78, 30.87], [-0.64, 0.77, 30.13], [1.26, 2.68, 30.11], [-0.64, 4.72, 29.83], [1.26, 6.63, 29.85], [-0.76, 6.75, 29.1], [-2.71, 4.72, 29.1], [-1.58, 1.63, 28.34], [0.38, 3.6, 28.3], [0.36, 5.66, 27.58], [-1.68, 3.64, 27.59], [0.3, 1.67, 27.29], [2.33, 3.68, 27.3], [-3.57, 3.61, 26.54], [-1.59, 5.58, 26.59], [-0.75, 2.75, 25.8], [1.21, 4.77, 25.8], [1.31, 2.74, 25.07], [3.23, 4.66, 25.03], [-2.64, 2.74, 24.79], [-0.73, 4.66, 24.81], [-2.77, 4.77, 24.03], [-0.74, 6.72, 24.03], [0.43, 3.56, 23.32], [-1.61, 1.64, 23.27], [-1.56, 3.72, 22.52], [0.28, 5.55, 22.53], [2.31, 3.71, 22.21], [0.28, 1.68, 22.22], [-1.67, 5.65, 21.65], [-3.39, 3.43, 21.53]], "relaxed_positions_A": [[-1.97, 3.95, 7.52], [0.0, 1.97, 8.62], [-1.97, 3.95, 9.81], [-1.97, 5.93, 11.06], [0.0, 7.9, 12.25], [1.98, 1.98, 13.37], [0.0, 1.98, 14.62], [-2.0, 3.96, 15.8], [-0.05, 2.06, 17.0], [3.93, 3.96, 18.09], [-1.98, 5.97, 19.42], [-0.27, 0.32, 20.3], [1.98, 3.95, 7.52], [0.0, 5.93, 8.62], [1.98, 3.95, 9.81], [-1.97, 1.97, 11.06], [0.0, 3.95, 12.25], [-1.98, 1.98, 13.37], [0.0, 5.93, 14.62], [1.96, 3.95, 15.8], [-0.02, 5.88, 16.99], [-0.02, 3.97, 18.36], [-2.15, 2.18, 19.51], [0.18, 3.84, 20.7], [-0.62, 2.67, 35.71], [1.29, 4.72, 35.73], [1.29, 2.84, 34.97], [3.17, 4.72, 34.97], [-2.57, 2.71, 34.93], [-0.65, 4.63, 34.94], [-2.67, 4.73, 34.37], [-0.65, 6.66, 34.35], [0.35, 3.68, 33.39], [-1.63, 1.7, 33.38], [-1.66, 3.73, 32.66], [0.31, 5.69, 32.65], [2.32, 3.67, 32.52], [0.35, 1.72, 32.5], [-1.59, 5.63, 31.68], [-3.57, 3.65, 31.7], [1.28, 4.72, 30.92], [-0.74, 2.8, 30.93], [-0.64, 0.79, 30.19], [1.27, 2.7, 30.17], [-0.64, 4.74, 29.89], [1.27, 6.65, 29.91], [-0.75, 6.77, 29.15], [-2.7, 4.74, 29.15], [-1.58, 1.65, 28.4], [0.39, 3.62, 28.36], [0.36, 5.68, 27.64], [-1.67, 3.66, 27.65], [0.31, 1.69, 27.35], [2.34, 3.7, 27.36], [-3.56, 3.62, 26.61], [-1.58, 5.6, 26.66], [-0.73, 2.75, 25.85], [1.23, 4.77, 25.84], [1.33, 2.74, 25.13], [3.25, 4.64, 25.08], [-2.62, 2.74, 24.85], [-0.72, 4.66, 24.86], [-2.75, 4.77, 24.1], [-0.72, 6.72, 24.11], [0.44, 3.58, 23.38], [-1.61, 1.68, 23.33], [-1.56, 3.74, 22.57], [0.28, 5.57, 22.58], [2.33, 3.74, 22.32], [0.28, 1.69, 22.32], [-1.66, 5.68, 21.72], [-3.37, 3.43, 21.56]], "largest_force_eV_per_A": 0.061}, "notes_on_the_results": {"warnings": ["Alone, the slab of MoN has rearranged, moving an atom of N by 1.4 Å. Its bare levels are that slab's, and the work is measured against it.", "The joined cell is the search's own, and wasn't started again from the lower bare film, so it may not be the lowest. A lower one would have a higher work, and could have another line-up and dipole.", "The comparison with measurements had each search's own bare slabs and joined cell, so it doesn't test a work that is found this way."]}, "run_times": ["structure search with the learned potential PET-MAD and D3 (72 atoms): 275 s on 16 vCPUs (AMD EPYC).", "r²SCAN+rVV10 relaxation of a slab in our DFT code, 5 runs (24 to 72 atoms): 32 to 164 s each on 16 vCPUs (AMD EPYC).", "r²SCAN+rVV10 single point of a slab in our DFT code, 5 runs (24 to 72 atoms): 19 to 107 s each on 16 vCPUs (AMD EPYC, Intel Xeon).", "r²SCAN+rVV10 relaxation of the film that starts from the table's slab in our DFT code (48 atoms): 213 s on 16 vCPUs (Intel Xeon).", "r²SCAN+rVV10 single point of the film that starts from the table's slab in our DFT code (48 atoms): 54 s on 16 vCPUs (Intel Xeon)."]}